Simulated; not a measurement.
{"formula": "Ca3La2Rh2", "space_group": "C2/m", "property": "plasma frequency and Fermi velocity", "method": {"name": "r²SCAN", "program": "The DFT code and BoltzTraP2 26.3.1", "known_error": "In our tests on 28 metals, its plasma frequencies missed the measured ones by 13% in the median and were mostly too high, most of all in the magnets Fe and FeSn, at 1.7 and 2.6 times the measured."}, "notes": ["BoltzTraP2 interpolated the bands from 770 irreducible k-points. The sums over the Fermi surface are at 300 K, without spin–orbit coupling. The plasma frequency is Drude's, unscreened. All electrons are taken to have one mean free path λ, which isn't calculated. Correlations that make electrons heavier are left out."], "structure": {"cell": {"a": 13.05, "b": 3.978, "c": 8.82, "beta": 111.54}, "sites": [["Ca", "2a", 0, 0, 0], ["Ca", "4i", 0.1271, 0, 0.4204], ["La", "4i", 0.3249, 0, 0.1887], ["Rh", "4i", 0.3094, 0, 0.8021]], "relaxed_in": "r²SCAN", "starting_structure": "a calculated one from the Alexandria database"}, "values": {"plasma_frequency_eV": 2.13, "rms_fermi_velocity_1e5_m_per_s": 3.42, "resistivity_times_mean_free_path_1e-16_ohm_m2": 39.2, "lowest_plasma_frequency_eV": 1.95, "highest_plasma_frequency_eV": 2.34, "resistivity_times_mean_free_path_along_best_axis_1e-16_ohm_m2": 32.0, "resistivity_times_mean_free_path_along_worst_axis_1e-16_ohm_m2": 45.5}, "ground_state": {"method": "r²SCAN", "program": "dft", "energy_above_hull_meV_per_atom": 7, "magnetic_order": "none"}, "notes_on_the_results": {"notes": ["The plasma frequency is 2.34 eV at 21° from [101], 2.08 along b and 1.95 at 3° from [10−1], with a root mean square of 2.13. On their own k-mesh, these sums have 0.45 states per eV and atom at the Fermi level.", "The resistivity times λ is 32.0 × 10⁻¹⁶ Ω m² at 17° from [101], 42.8 along b and 45.5 at 7° from [10−1], with a harmonic mean of 39.2."]}, "run_times": {"this_property": ["r²SCAN single point with band energies, 5 runs (7 atoms, 225 k-points): from 11 s (bands at 109 k-points) to 21 s (bands at 770 k-points) on 16 vCPUs (AMD EPYC), summing to 80 s.", "BoltzTraP2, band interpolation and Boltzmann transport, 3 runs (7 atoms, 5 bands): from 3 s (109 irreducible k-points) to 5 s (770 irreducible k-points) on 4 vCPUs (AMD EPYC), summing to 11 s.", "Together these used 22 vCPU-minutes."]}}